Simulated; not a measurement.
{"material": "amorphous HfAl₂O₅", "defect": "Ni in place of Al", "method": "These results are calculated by density functional theory, in the hybrid HSE06 unless a key names another functional. The film is modelled by 6 periodic cells, with no surface, which were chosen from 8 for a low energy and a wide gap. First the learned potential PET-MAD-S 1.6 quenched them from the melt at about 70 K/ps, with springs to keep hot anions from pairing. r²SCAN then aged each by keeping whichever of over 100 local disturbances lowered it, and r²SCAN+rVV10 relaxed it to zero stress. Plain r²SCAN then relaxed its atoms once more. Each site is a random Al atom of a cell. The film only relaxes about the defect, and isn't melted or annealed with it, so an impurity that was there during growth may be bonded otherwise. Our plane-wave PAW DFT code relaxed each charge at fixed volume and spin, first in r²SCAN (500 eV) from distorted starts and from the neighbouring charges' structures, and then in HSE06 (450 eV) from the best of those, at the k-point (¼, ¼, ¼), with Γ too for the band edges. Spin–orbit coupling and zero-point motion are left out. Charged cells have Kumagai and Oba's correction, and vertical levels that of Gake et al., both in our own code, with the film's dielectric constants from perturbation theory in r²SCAN, at Γ in one to three of its cells.", "known_error": "In our tests, mostly on vacancies, H and main-group guests in oxides and nitrides, a site's thermodynamic level in HSE06 moved by 0.05 eV in VASP at the same structures (root mean square), by 0.2 in a cell four times as large, and by 0.2 with 60% more starts, which moved a mean of six sites by 0.1. Most hardly moved, and a few by 1 eV or more. Those starts moved HSE06's vertical levels by 0.4 eV, and formation energies in both HSE06 and r²SCAN by 0.2, apart from two sites in Si₃N₄. Where we compared them, HSE06's gaps of such cells lay from about 1.5 eV under measured ones (SiO₂ and AlN) to about 1 over (Nb₂O₅), so whether a level near an edge is in a real film's gap isn't settled.", "check_against_measurements": "In HSE06, eleven vertical levels in amorphous oxides were 0.9 eV from measured absorption, photoemission and detrapping energies (root mean square), which misses our bar of 0.6, though an absorption also has the attraction that these leave out. The error in a change was 1.2 eV, against 2.1 for predicting none. HSE06's thermodynamic levels in two silicate glasses failed against redox potentials in melts: under 80% of pairs were in order, and changes were worse than predicting none. A melt compensates each charge and these cells don't, and the errors follow the defect's charge, by about 1 eV for each unit.", "definitions": "A level is the Fermi level at which two relaxed charges are equal in energy, whatever barrier lies between them. A vertical level keeps the atoms of its first charge, and has no attraction between electron and hole. Each method's edges are its own highest filled and lowest empty levels of the same cell with nothing added. They can be tail states, and they and the film's own traps can lie on the miscoordinated atoms that a fast quench leaves. U is the level at which a charge gains an electron less that at which it loses one. It is given only at sites where every carrier is on or beside the defect, and the spin on the Ni changes in both steps with no bond between anions made or broken, so its mean needn't be the difference of the mean levels. A carrier counts as spread if under about half of it lies in a sphere of 15 atoms' volume. So small a cell can't hold a shallow, hydrogen-like state. A state with no unpaired electron is spin-restricted. Each method has its own state of each charge, which is the lowest that it found, except that one with a spread carrier has to be 0.7 eV lower to count, and one with a carrier trapped elsewhere 0.5 eV. Charges that weren't tried can be lower, as the film itself can trap further carriers. A bond is any contact within 0.45 Å of the covalent radii's sum that no third atom bridges at over 80°. Formation energies have the Fermi level at the method's own valence edge, and exchange atoms with fcc Ni and fcc Al. They leave out what the glass itself gained, where undoing the defect shows a gain. If the Ni held all the change, its formal valence would be the charge plus 3.", "charges_tried": ["+1", "0", "−1", "−2"], "sites": 6, "levels": [{"charges": "+1/0", "above_valence_edge_in_hse06_ev": {"mean": 0.86, "standard_deviation": 0.31, "sites": 6}, "below_conduction_edge_in_hse06_ev": {"mean": 4.87, "standard_deviation": 0.28, "sites": 6}, "above_valence_edge_by_site_in_hse06_ev": [1.13, 0.6, 1.32, 0.66, 0.91, 0.55], "above_valence_edge_where_all_carriers_are_on_or_beside_the_defect_in_hse06_ev": {"mean": 0.81, "standard_deviation": 0.32, "sites": 5}, "above_valence_edge_in_r2scan_ev": {"mean": 0.47, "standard_deviation": 0.31, "sites": 6}, "notes_on_hse06": ["At 1 of the 6 sites a carrier lies mainly on the film's atoms beyond the defect's first neighbours at charge +1, in a trap that the film has anyway or that the defect made.", "At 1 of the 6 sites the spin changes on the atoms beside the Ni, and hardly on the Ni itself."]}, {"charges": "0/−1", "above_valence_edge_in_hse06_ev": {"mean": 1.91, "standard_deviation": 0.26, "sites": 6}, "below_conduction_edge_in_hse06_ev": {"mean": 3.82, "standard_deviation": 0.16, "sites": 6}, "above_valence_edge_by_site_in_hse06_ev": [2.33, 1.85, 1.97, 1.85, 1.92, 1.52], "above_valence_edge_in_r2scan_ev": {"mean": 1.53, "standard_deviation": 0.21, "sites": 6}}, {"charges": "−1/−2", "above_valence_edge_in_hse06_ev": {"mean": 4.97, "standard_deviation": 0.41, "sites": 6}, "below_conduction_edge_in_hse06_ev": {"mean": 0.76, "standard_deviation": 0.35, "sites": 6}, "above_valence_edge_by_site_in_hse06_ev": [5.07, 4.93, 5.51, 4.82, 5.2, 4.29], "above_valence_edge_in_r2scan_ev": {"mean": 3.96, "standard_deviation": 0.41, "sites": 6}}], "vertical_levels": [{"from_charge": "+1", "to_charge": "0", "above_valence_edge_in_hse06_ev": {"mean": 2.14, "standard_deviation": 0.43, "sites": 5}, "below_conduction_edge_in_hse06_ev": {"mean": 3.54, "standard_deviation": 0.4, "sites": 5}, "above_valence_edge_by_site_in_hse06_ev": [null, 1.84, 2.66, 1.85, 2.54, 1.79], "notes_on_hse06": ["At 1 of the 6 sites there is no value, as a carrier lay away from the defect, the orbital nearest the gap wasn't the defect's, the changed state wasn't found on it, or a calculation failed. The mean leaves such sites out."]}, {"from_charge": "0", "to_charge": "+1", "above_valence_edge_in_hse06_ev": {"mean": -0.18, "standard_deviation": 0.21, "sites": 2}, "below_conduction_edge_in_hse06_ev": {"mean": 5.91, "standard_deviation": 0.22, "sites": 2}, "above_valence_edge_by_site_in_hse06_ev": [null, null, -0.03, null, -0.33, null], "notes_on_hse06": ["At 4 of the 6 sites there is no value, as a carrier lay away from the defect, the orbital nearest the gap wasn't the defect's, the changed state wasn't found on it, or a calculation failed. The mean leaves such sites out.", "At 2 of the 6 sites it lies within the valence band."]}, {"from_charge": "0", "to_charge": "−1", "above_valence_edge_in_hse06_ev": {"mean": 3.36, "standard_deviation": 0.26, "sites": 6}, "below_conduction_edge_in_hse06_ev": {"mean": 2.37, "standard_deviation": 0.16, "sites": 6}, "above_valence_edge_by_site_in_hse06_ev": [3.75, 3.53, 3.38, 3.34, 3.12, 3.05]}, {"from_charge": "−1", "to_charge": "0", "above_valence_edge_in_hse06_ev": {"mean": 0.57, "standard_deviation": 0.32, "sites": 6}, "below_conduction_edge_in_hse06_ev": {"mean": 5.16, "standard_deviation": 0.27, "sites": 6}, "above_valence_edge_by_site_in_hse06_ev": [0.97, 0.3, 0.64, 0.6, 0.78, 0.11]}, {"from_charge": "−1", "to_charge": "−2", "above_valence_edge_in_hse06_ev": {"mean": 6.34, "standard_deviation": 0.33, "sites": 5}, "below_conduction_edge_in_hse06_ev": {"mean": -0.61, "standard_deviation": 0.2, "sites": 5}, "above_valence_edge_by_site_in_hse06_ev": [6.54, 6.48, null, 6.05, 6.7, 5.93], "notes_on_hse06": ["At 5 of the 6 sites it lies within the conduction band.", "At 1 of the 6 sites there is no value, as a carrier lay away from the defect, the orbital nearest the gap wasn't the defect's, the changed state wasn't found on it, or a calculation failed. The mean leaves such sites out."]}, {"from_charge": "−2", "to_charge": "−1", "above_valence_edge_in_hse06_ev": {"mean": 2.93, "standard_deviation": 0.47, "sites": 6}, "below_conduction_edge_in_hse06_ev": {"mean": 2.8, "standard_deviation": 0.49, "sites": 6}, "above_valence_edge_by_site_in_hse06_ev": [3.22, 2.28, 3.14, 3.23, 3.33, 2.38]}], "u_by_charge_in_hse06_ev": {"0": {"mean": 0.96, "standard_deviation": 0.22, "sites": 4}, "−1": {"mean": 3.06, "standard_deviation": 0.31, "sites": 6}}, "states_in_hse06": [{"charge": "+1", "sites_by_where_its_carriers_lie": {"on or beside the defect": 5, "some trapped elsewhere in the film": 1}, "sites_where_it_is_the_lowest_of_the_charges_tried_somewhere_in_the_gap": 6, "sites_by_unpaired_electrons": {"0": 3, "2": 2, "4": 1}, "sites_by_element_with_most_spin": {"Ni": 3}, "the_guests_spin_and_bonds_are_of": "the 5 of these sites with no carrier elsewhere", "spin_on_the_added_Ni_where_the_state_has_unpaired_electrons": {"mean": 1.74, "standard_deviation": 0.61, "sites": 2}, "bonds_of_the_added_Ni": {"O": {"mean_number": 5.2, "mean_length_angstrom": 1.84}}, "formation_energy_in_r2scan_ev": {"mean": 5.72, "standard_deviation": 0.45, "sites": 6}}, {"charge": "0", "sites_by_where_its_carriers_lie": {"on or beside the defect": 6}, "sites_where_it_is_the_lowest_of_the_charges_tried_somewhere_in_the_gap": 6, "sites_by_unpaired_electrons": {"3": 3, "1": 3}, "sites_by_element_with_most_spin": {"Ni": 6}, "spin_on_the_added_Ni_where_the_state_has_unpaired_electrons": {"mean": 1.5, "standard_deviation": 0.69, "sites": 6}, "bonds_of_the_added_Ni": {"O": {"mean_number": 4.8, "mean_length_angstrom": 1.89}}, "formation_energy_in_r2scan_ev": {"mean": 6.19, "standard_deviation": 0.26, "sites": 6}}, {"charge": "−1", "sites_by_where_its_carriers_lie": {"on or beside the defect": 6}, "sites_where_it_is_the_lowest_of_the_charges_tried_somewhere_in_the_gap": 6, "sites_by_unpaired_electrons": {"2": 6}, "sites_by_element_with_most_spin": {"Ni": 6}, "spin_on_the_added_Ni_where_the_state_has_unpaired_electrons": {"mean": 1.74, "standard_deviation": 0.03, "sites": 6}, "bonds_of_the_added_Ni": {"O": {"mean_number": 4.7, "mean_length_angstrom": 2.0}}, "formation_energy_in_r2scan_ev": {"mean": 7.73, "standard_deviation": 0.41, "sites": 6}}, {"charge": "−2", "sites_by_where_its_carriers_lie": {"on or beside the defect": 6}, "sites_where_it_is_the_lowest_of_the_charges_tried_somewhere_in_the_gap": 6, "sites_by_unpaired_electrons": {"1": 6}, "sites_by_element_with_most_spin": {"Ni": 6}, "spin_on_the_added_Ni_where_the_state_has_unpaired_electrons": {"mean": 1.02, "standard_deviation": 0.04, "sites": 6}, "bonds_of_the_added_Ni": {"O": {"mean_number": 3.5, "mean_length_angstrom": 2.0}, "Al": {"mean_number": 0.2, "mean_length_angstrom": 2.5}}, "formation_energy_in_r2scan_ev": {"mean": 11.69, "standard_deviation": 0.72, "sites": 6}}], "film": {"cells": 6, "atoms_in_a_cell": {"Al": 28, "Hf": 14, "O": 70}, "atoms_of_all_its_cells_by_number_of_bonds_in_r2scan": {"Al": {"4": 67, "5": 84, "6": 17}, "Hf": {"5": 4, "6": 35, "7": 39, "8": 6}, "O": {"2": 12, "3": 315, "4": 93}}, "density_in_r2scan_rvv10_g_per_cm3": 5.79, "static_dielectric_constant_in_r2scan": 13.41, "electronic_dielectric_constant_in_r2scan": 3.41, "gap_in_hse06_ev": 5.73, "gap_in_r2scan_ev": 4.59, "cells_found_to_trap_one_hole_stably_with_nothing_added_in_hse06": "6 of 6", "level_of_that_hole_above_valence_edge_in_hse06_ev": {"mean": 0.83, "standard_deviation": 0.22, "sites": 6}, "cells_found_to_trap_one_electron_stably_with_nothing_added_in_hse06": "6 of 6", "level_of_that_electron_above_valence_edge_in_hse06_ev": {"mean": 5.22, "standard_deviation": 0.3, "sites": 6}}, "run_times": ["a batch of r²SCAN relaxations in our DFT code, 99 runs (112 atoms): 14 to 1,191 s each on 16 vCPUs (AMD EPYC, Intel Xeon).", "a batch of r²SCAN single points in our DFT code, 6 runs (112 atoms): 10 to 14 s each on 16 vCPUs (AMD EPYC).", "a batch of HSE06 relaxations in our DFT code, 38 runs (112 atoms): 71 to 3,138 s each on 16 vCPUs (AMD EPYC).", "a batch of HSE06 single points in our DFT code, 12 runs (112 atoms): 27 to 2,055 s each on 16 vCPUs (AMD EPYC)."]}